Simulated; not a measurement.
{"formula": "Bi2CuNbO6", "space_group": "P2_1/c", "property": "refractive index and optical absorption", "method": {"name": "r²SCAN with spin–orbit coupling, by independent particles, with the shift that would give HSE06's gap without the coupling, and without excitons, local fields or phonons", "program": "dft", "known_error": "In our tests it missed 15 measured gaps of compounds of Tl, Pb or Bi by 0.4 eV on average, mostly too low, and eight refractive indices were 4% too high."}, "notes": ["Each transition is smeared by 0.1 eV, which limits how well an onset is placed.", "The onsets share the error of HSE06's gap. In our tests on 25 oxides of early transition metals to which it gave 2 to 4 eV, HSE06 missed the measured gap, mostly an edge of absorption, by 0.4 eV on average, and was usually too wide.", "The remaining notes are on the crystal's structure and ground state.", "r²SCAN binds monovalent Cu in oxides too weakly against divalent Cu and the metal, by about 0.1 eV for each Cu atom in our test against measurement. So it makes Cu₂O unstable against CuO and Cu, though the real one is stable.", "r²SCAN puts Cu's and Ag's filled d levels too high, so such a compound's gap is typically 0.8 to 1.5 eV too narrow, and can close.", "With spin–orbit coupling a gap in r²SCAN is usually too narrow, so it needn't be nearer the real one than the gap without."], "values": {"refractive_index_at_long_wavelengths": 2.56, "electronic_permittivity": 6.56, "refractive_index_at_589_nm": 2.8, "refractive_index_at_589_nm_by_polarisation": {"at 25° from c": 2.74, "along b": 2.76, "at 54° from a": 2.89}, "birefringence_at_long_wavelengths": 0.113, "birefringence_at_589_nm": 0.153, "abbe_number": null, "onset_of_direct_absorption_at_1_per_μm_eV": 2.4, "onset_above_band_gap_eV": 0.14, "onset_of_direct_absorption_at_10_per_μm_eV": 2.79, "direct_absorption_at_589_nm_per_μm": 0, "efficiency_of_an_ideal_solar_cell_0.5_μm_thick_by_direct_absorption_percent": 14.3}, "structure": {"cell": {"a": 5.682, "b": 4.978, "c": 11.25, "beta": 118.81}, "sites": [["Bi", "4e", 0.2034, 0.0383, 0.7064], ["Cu", "2a", 0, 0, 0], ["Nb", "2d", 0.5, 0, 0.5], ["O", "4e", 0.171, 0.2192, 0.4557], ["O", "4e", 0.2609, 0.7296, 0.847], ["O", "4e", 0.4231, 0.7133, 0.1315]], "relaxed_in": "r²SCAN", "starting_structure": "a calculated one from the Alexandria database"}, "ground_state": {"method": "r²SCAN", "program": "dft", "energy_above_hull_meV_per_atom": 98, "magnetic_order": "none"}, "notes_on_the_results": {"notes": ["Every transition is moved up by 1.04 eV, which without the coupling would make the least direct gap 2.75 eV, as in HSE06. The coupling narrows r²SCAN's least direct gap by 0.49 eV, to 1.22 eV, which the shift makes 2.26 eV. The band gap is taken as 2.26 eV too, since the change in r²SCAN's would leave the one in HSE06 at 2.27 eV, above that direct gap.", "Some polarisation reaches 1 per μm at 2.31 eV, and at 2.56 eV all of them do, a spread of 0.25 eV. The first polarisation lies at 39° from c and the last along a, 79° apart.", "Up to 9 eV, the mean ε₂, smoothed by 0.1 eV, has peaks of 5.7 at 3.8 eV and 8.1 at 6.2 eV.", "The mean index rises by 0.3133 from 656 to 486 nm, for an Abbe number of 5.8, which doesn't count, since the crystal absorbs at or near those wavelengths.", "Sunlight (AM1.5G) offers 9.6 mA/cm² above the band gap of 2.26 eV, of which a film 500 nm thick on a mirror, with no reflection at its front, absorbs 8.0. With only the radiative loss of a perfect absorber with that gap, a film's efficiency would be 14.3%.", "Without the coupling, by the same functional and shift, absorption would reach 1 per μm at 2.76 eV, which is 0.27 eV above its band gap of 2.49 eV; the spread between polarisations would be 0.11 eV; the index at 589 nm would be 2.67; a film's efficiency would be 6.6%."]}, "run_times": {"this_property": ["r²SCAN single point (20 atoms, 36 k-points): 11 s on 4 vCPUs (AMD EPYC).", "HSE06 single point with band energies (20 atoms, 64 k-points, bands at 1 k-point): 43 s on 16 vCPUs (AMD EPYC).", "r²SCAN+SOC single point with band energies (20 atoms, 36 k-points, with a search for the band edges over many further k-points): 23 s on 16 vCPUs (AMD EPYC).", "r²SCAN+SOC single point with independent-particle optics (20 atoms, 108 k-points, 864-point k-mesh for the optics, 336 bands): 11 min on 16 vCPUs (AMD EPYC).", "r²SCAN single point with independent-particle optics (20 atoms, 108 k-points, 864-point k-mesh for the optics, 168 bands): 67 s on 16 vCPUs (AMD EPYC).", "r²SCAN single point with independent-particle optics (20 atoms, 60 k-points, 30-point k-mesh for the optics, 168 bands, k·p interpolation between the k-points): 78 s on 4 vCPUs (AMD EPYC).", "Together these used 3.7 vCPU-hours."]}}